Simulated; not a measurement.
{"formula": "Rb2Sr(SeO4)2", "space_group": "R-3m", "property": "effective masses", "method": {"name": "r²SCAN without spin–orbit coupling or phonons, as the bare bands' conductivity masses, averaged over each edge's carriers at 300 K", "program": "The DFT code and BoltzTraP2 26.3.1", "known_error": "We have no test on bands as narrow as its holes', whose masses depend strongly on the functional, and whose real carriers often hop as small polarons, while in our tests the electrons' masses of 12 semiconductors were 8% off HSE06's."}, "notes": ["A carrier's mass is the harmonic mean over directions.", "The distance to the next band is the least at one k-point, among the states within 0.1 eV of the edge.", "Values are capped at 50 mₑ. A heavier mass is only rough, and the interpolation's noise can make it far too light.", "The remaining notes are on the crystal's structure and ground state.", "The gap in r²SCAN is typically 20 to 30% too narrow, by our tests."], "values": {"electron_mass_mₑ": 0.54, "electron_masses_by_direction_mₑ": {"in the ab plane": 0.51, "along c": 0.6}, "electron_density_of_states_mass_mₑ": 0.52, "effective_density_of_conduction_states_at_300_K_per_cm3": 9.5e+18, "conduction_bottom_at": "Γ", "distance_to_the_next_conduction_band_eV": 0.84, "hole_mass_mₑ": 8.8, "hole_masses_by_direction_mₑ": {"in the ab plane": 6.2, "along c": "over 50"}, "hole_density_of_states_mass_mₑ": 9.4, "effective_density_of_valence_states_at_300_K_per_cm3": 7.2e+20, "valence_top_at": "Γ", "distance_to_the_next_valence_band_eV": 0.0}, "structure": {"cell": {"a": 5.756, "c": 22.013}, "sites": [["Rb", "6c", 0, 0, 0.1985], ["Sr", "3a", 0, 0, 0], ["Se", "6c", 0, 0, 0.3974], ["O", "6c", 0, 0, 0.323], ["O", "18h", 0.1564, 0.8436, 0.5778]], "relaxed_in": "r²SCAN", "starting_structure": "a calculated one from the Materials Cloud three-dimensional crystals database, as copied in the data set Massive Atomic Diversity"}, "ground_state": {"method": "r²SCAN", "program": "dft", "energy_above_hull_meV_per_atom": 0, "magnetic_order": "none"}, "notes_on_the_results": {"notes": ["Holes, whose edge lies at Γ: 6.22 mₑ in the ab plane and 54 along c, with a harmonic mean of 8.82. Their density-of-states mass, with all bands and valleys, is 9.35 mₑ. At the edge's own wavevector, the next band lies 0.06 eV lower. Among the states within 0.1 eV of the edge, that vertical distance falls to zero."]}, "run_times": {"this_property": ["r²SCAN single point with band energies, 2 runs (13 atoms, 49 k-points): 9 s (bands at 32 k-points) and 13 s (bands at 63 k-points) on 4 vCPUs (AMD EPYC).", "r²SCAN single point with band energies, 3 runs (13 atoms, 49 k-points): from 9 s (bands at 111 k-points) to 19 s (bands at 320 k-points) on 16 vCPUs (AMD EPYC), summing to 37 s.", "BoltzTraP2, band interpolation and Boltzmann transport (13 atoms, 7 bands, 182 irreducible k-points): 7 s on 4 vCPUs (AMD EPYC).", "Together these used 12 vCPU-minutes."]}}